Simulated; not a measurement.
{"formula": "AgAlS2", "space_group": "R-3m", "property": "refractive index and optical absorption", "method": {"name": "r²SCAN by independent particles, moved to HSE06's gap, without excitons, local fields, phonons or spin–orbit coupling", "program": "dft", "known_error": "In our tests on 54 crystals with direct gaps over 1.2 eV, it missed the refractive index measured below the gap by 3% on average, while Abbe numbers were about a quarter too high, and absorption near the edge was often only half the measured."}, "notes": ["The onsets share the error of HSE06's gap. In our tests on 80 compounds of Cu or Ag, HSE06 missed the measured gap by 0.35 eV on average, and was usually too narrow.", "Coordinates of k are in the reciprocal axes of the conventional cell.", "The remaining notes are on the crystal's structure and ground state.", "r²SCAN puts Cu's and Ag's filled d levels too high, so such a compound's gap is typically 0.6 to 1.1 eV too narrow, and can close."], "values": {"refractive_index_at_long_wavelengths": 2.49, "electronic_permittivity": 6.2, "refractive_index_at_589_nm": 2.64, "refractive_index_at_589_nm_by_polarisation": {"across c": 2.56, "along c": 2.78}, "birefringence_at_long_wavelengths": 0.213, "birefringence_at_589_nm": 0.226, "abbe_number": 13, "onset_of_direct_absorption_at_1_per_μm_eV": 3.2, "onset_above_band_gap_eV": 0.55, "onset_of_direct_absorption_at_10_per_μm_eV": 3.63, "direct_absorption_at_589_nm_per_μm": 0, "efficiency_of_an_ideal_solar_cell_0.5_μm_thick_by_direct_absorption_percent": 2.0}, "measured": ["Measured on AgAlS2 (chalcopyrite, I-42d): refractive index 2.3."], "structure": {"cell": {"a": 3.53, "c": 21.859}, "sites": [["Ag", "3a", 0, 0, 0], ["Al", "3b", 0, 0, 0.5], ["S", "6c", 0, 0, 0.108]], "relaxed_in": "r²SCAN", "starting_structure": "a calculated one from the Alexandria database"}, "ground_state": {"method": "r²SCAN", "program": "dft", "energy_above_hull_meV_per_atom": 57, "magnetic_order": "none"}, "notes_on_the_results": {"notes": ["Every transition is moved up by 0.59 eV, which makes the least direct gap 3.17 eV, as in HSE06. The band gap in HSE06 is 2.65 eV, and without phonons nothing is absorbed between the two.", "The transition across r²SCAN's least direct gap, at a point near k = (0, 0.04, 0.07), is weak: its Kane energy 2|p|²/m is 0.62 eV, as a mean over polarisations (0.92 across c and 0.00 along c). The first transition at that point whose mean Kane energy is 1 eV or more lies 1.22 eV higher.", "Some polarisation reaches 1 per μm at 3.18 eV, and at 3.61 eV all of them do, a spread of 0.43 eV. By axis, it is first reached at 3.18 eV across c and 3.61 eV along c.", "Up to 10 eV, the mean ε₂, smoothed by 0.1 eV, has peaks of 10 at 4.9 eV and 9.9 at 7.3 eV.", "Sunlight (AM1.5G) offers 4.5 mA/cm² above the band gap of 2.65 eV, of which a film 500 nm thick on a mirror, with no reflection at its front, absorbs 0.9 by direct transitions. With only the radiative loss of a perfect absorber with that gap, a film's efficiency would be 2.0%. With so indirect a gap a real film also absorbs with a phonon's help, as silicon does, and could be far more efficient.", "The remaining notes are on the crystal's structure and ground state.", "The crystal lies 57 meV per atom above another structure of this formula, a measured one (COD 1509153) in space group I-42d."]}, "run_times": {"this_property": ["HSE06 single point with band energies (4 atoms, 196 k-points, bands at 5 k-points): 11 s on 16 vCPUs (AMD EPYC).", "r²SCAN single point with independent-particle optics (4 atoms, 256 k-points, 33 bands, k·p interpolation between the k-points): 15 s on 4 vCPUs (AMD EPYC).", "r²SCAN single point with independent-particle optics (4 atoms, 256 k-points, 1 k-point for the optics, 8 empty bands): 4 s on 4 vCPUs (AMD EPYC).", "Together these used 4.2 vCPU-minutes."]}}